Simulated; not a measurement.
{"material": "amorphous Zr₇₂Hf₁₆Si₁₂ oxide", "family": "amorphous high-κ oxides", "design": {"base": "Zr", "second": "Si", "second_percent": 12, "third": "Hf", "third_percent": 16, "fourth": null, "fourth_percent": 0, "nitrogen": 0}, "nominal_atomic_percent": {"Hf": 5.33, "O": 66.67, "Si": 4.0, "Zr": 24.0}, "method": "One cell of this glass, which learned potentials quenched from the melt and DFT then relaxed. One cell's values scatter about the glass's. Springs kept the hot anions from pairing. So fast a quench leaves more disorder than a real glass has, and the composition may really crystallise or unmix. VASP then calculated the cells in r²SCAN+rVV10 at one k-point, without spin. A cell counts as relaxed if no force is over 0.15 eV/Å. A learned potential proposes how the ions follow a strain or a field, and directions in which it slides are pinned. That can leave one cell's modulus a fifth too high. The moduli are Voigt's averages, an upper bound. Neighbours are counted within 1.32 times the cation's usual distance to its three nearest anions, and their means are over the cations. The mean bond length averages each kind of bond's median. The formation energy is from the elements' crystals and molecules, whose runs had their own cutoff and k-meshes, with no correction. The electrons' responses are plain r²SCAN's. The spectrum is of independent electrons on a finer mesh, with the empty bands raised by HSE06's shift. Tauc's line is fitted where α is 30,000 to 200,000 per cm, and no gap is given where it ends well below the cells' lowest transitions. The index is at 633 nm, from ε∞ in a finite field, with that spectrum's dispersion.", "check_against_measurements": {"summary": "Against measurements on dense films and bulk glasses of oxides and oxynitrides, this method's mean error, and its root-mean-square error in a change, were: density 1% low and 5% (45 cases); Young's modulus 18% low and 21% (29 cases); index 1% high and 3% (34 cases); dielectric constant κ 3% low and 37% (76 cases); Tauc gap 13% low and 23% (31 cases, and 1 with no value). Over amorphous materials of all sorts, they were 1% high and 2% for 50 bond lengths, and 1% high and 13% for 53 coordination numbers. No formation energy or thermal conductivity was compared.", "properties": {"density": {"bar": "met", "least_change_taken_as_resolved": "12%"}, "Young's modulus": {"bar": "missed, with an error in a change of 21% (23% among films), against a bar of 11% and 64% for predicting no change", "least_change_taken_as_resolved": "26%"}, "refractive index": {"bar": "missed, with an error in a change of 4.1% among films, against a bar of 3.5% and 19% for predicting no change", "least_change_taken_as_resolved": "7%"}, "dielectric constant κ": {"bar": "missed, with an error in a change of 37% (45% among films), against a bar of 15% and 90% for predicting no change", "least_change_taken_as_resolved": "57%"}, "Tauc gap": {"bar": "missed, with an error in a change of 23%, against a bar of 9% and 39% for predicting no change", "least_change_taken_as_resolved": "26%"}, "mean bond length": {"bar": "missed, with an error in a change of 2.7% among films, against a bar of 2% and 22% for predicting no change", "least_change_taken_as_resolved": "4%"}, "mean coordination number": {"bar": "missed, with an error in a change of 13% (15% among films), against a bar of 10% and 69% for predicting no change", "least_change_taken_as_resolved": "17%"}}}, "known_limit": "In the comparison with measurements, five of nine films with much La or Zr had a calculated κ of 1.6 to 1.8 times the measured one, though two of LaLuO₃ had a third too little. So a rise in κ that comes from adding either may not be real.", "atoms_in_the_cell": {"Hf": 6, "O": 68, "Si": 4, "Zr": 24}, "density_g_per_cm3": 5.832, "youngs_modulus_gpa": 135.189, "mean_coordination": 6.206, "mean_bond_length_angstrom": 2.089, "formation_energy_ev_per_atom": -3.588, "bulk_modulus_gpa": 119.522, "shear_modulus_gpa": 51.54, "failures": [], "structure_from_the_learned_potential": {"cubic_cell_side_angstrom": 10.849, "positions_angstrom": {"Hf": [[9.6, 1.817, 10.634], [5.329, 4.149, 5.694], [0.945, 4.347, 4.892], [10.526, 0.422, 5.985], [3.405, 4.088, 2.793], [5.013, 6.281, 8.352]], "O": [[1.597, 0.622, 6.055], [8.373, 6.68, 4.51], [6.855, 6.903, 2.475], [5.158, 2.408, 0.308], [2.45, 1.318, 0.682], [2.817, 9.104, 9.856], [7.757, 4.431, 3.237], [10.171, 1.687, 4.394], [7.614, 7.01, 0.043], [9.518, 6.352, 2.279], [7.135, 6.92, 8.446], [5.215, 7.498, 10.223], [7.91, 10.026, 8.356], [1.794, 5.521, 3.075], [5.93, 5.001, 9.7], [5.01, 4.569, 1.664], [7.575, 9.443, 0.618], [3.387, 2.301, 9.016], [2.055, 2.921, 3.776], [4.216, 7.247, 1.782], [3.722, 9.719, 1.519], [0.998, 4.55, 9.225], [5.557, 6.173, 6.425], [9.24, 9.103, 2.685], [3.805, 5.068, 4.583], [3.145, 6.012, 8.835], [7.776, 1.652, 0.651], [1.448, 3.346, 6.665], [7.341, 4.538, 5.811], [9.974, 0.661, 1.751], [6.934, 2.208, 5.597], [7.471, 4.516, 0.717], [0.832, 7.11, 8.393], [1.111, 6.288, 5.496], [4.715, 4.135, 7.568], [9.119, 5.288, 7.888], [9.783, 0.009, 9.942], [10.01, 5.936, 10.808], [10.547, 3.97, 3.209], [1.481, 0.302, 3.115], [8.574, 10.634, 5.668], [2.697, 8.268, 5.966], [1.702, 6.42, 0.093], [0.408, 2.071, 9.167], [4.823, 8.479, 8.01], [2.256, 4.058, 1.071], [6.668, 1.98, 8.524], [9.023, 3.389, 9.514], [9.259, 8.356, 9.598], [0.032, 3.026, 0.842], [5.653, 0.44, 2.087], [10.599, 9.832, 7.631], [10.753, 9.368, 4.905], [4.393, 10.263, 4.254], [4.721, 7.789, 4.326], [4.322, 2.205, 5.74], [3.525, 10.664, 7.702], [9.447, 7.715, 6.438], [5.153, 10.302, 9.83], [0.453, 8.654, 0.997], [5.114, 2.89, 3.459], [6.88, 8.351, 5.936], [2.004, 8.223, 2.98], [10.007, 4.119, 5.775], [5.864, 10.824, 6.206], [6.968, 9.833, 3.583], [7.561, 1.777, 3.24], [9.415, 1.815, 7.078]], "Si": [[1.62, 6.058, 9.327], [3.965, 9.642, 8.855], [8.104, 6.034, 3.07], [9.5, 9.763, 8.832]], "Zr": [[8.552, 3.16, 4.682], [7.793, 6.406, 6.541], [0.5, 1.952, 2.718], [2.578, 8.139, 0.803], [2.859, 1.743, 6.965], [8.504, 8.837, 4.793], [6.592, 3.065, 1.762], [5.817, 6.175, 0.834], [6.876, 8.615, 9.681], [5.311, 3.096, 9.232], [5.653, 1.061, 4.324], [5.16, 9.022, 2.792], [4.861, 9.042, 5.959], [2.816, 6.995, 4.368], [4.29, 0.552, 0.557], [9.354, 7.942, 0.814], [8.353, 5.364, 9.788], [7.435, 0.825, 7.103], [0.589, 7.976, 6.651], [0.476, 9.554, 2.901], [10.381, 3.592, 7.847], [7.986, 0.045, 2.027], [1.871, 2.802, 10.301], [0.349, 5.056, 1.489]]}}, "structure_relaxed_by_dft": {"cubic_cell_side_angstrom": 10.83, "positions_angstrom": {"Hf": [[9.577, 1.812, 10.607], [5.335, 4.126, 5.663], [0.954, 4.339, 4.884], [10.511, 0.428, 5.961], [3.409, 4.091, 2.788], [5.005, 6.253, 8.324]], "O": [[1.605, 0.595, 6.058], [8.36, 6.673, 4.505], [6.823, 6.889, 2.482], [5.158, 2.393, 0.313], [2.432, 1.324, 0.708], [2.794, 9.092, 9.829], [7.745, 4.422, 3.23], [10.193, 1.704, 4.387], [7.578, 7.008, 0.051], [9.487, 6.343, 2.27], [7.107, 6.901, 8.435], [5.168, 7.473, 10.21], [7.89, 10.003, 8.332], [1.801, 5.521, 3.063], [5.911, 4.991, 9.699], [4.995, 4.54, 1.632], [7.532, 9.439, 0.619], [3.384, 2.285, 9.01], [2.07, 2.918, 3.769], [4.178, 7.196, 1.813], [3.747, 9.683, 1.495], [0.983, 4.54, 9.204], [5.553, 6.147, 6.395], [9.208, 9.087, 2.683], [3.792, 5.06, 4.584], [3.129, 5.984, 8.771], [7.766, 1.658, 0.666], [1.447, 3.342, 6.652], [7.344, 4.532, 5.786], [9.973, 0.655, 1.753], [6.901, 2.224, 5.604], [7.47, 4.511, 0.719], [0.821, 7.11, 8.373], [1.112, 6.283, 5.473], [4.738, 4.106, 7.552], [9.102, 5.28, 7.873], [9.756, 10.823, 9.937], [9.997, 5.943, 10.784], [10.543, 3.969, 3.192], [1.504, 0.304, 3.111], [8.56, 10.635, 5.641], [2.702, 8.254, 5.961], [1.717, 6.401, 0.076], [0.399, 2.051, 9.154], [4.817, 8.447, 8.002], [2.245, 4.041, 1.076], [6.673, 1.945, 8.548], [9.001, 3.387, 9.493], [9.223, 8.327, 9.576], [0.02, 3.033, 0.827], [5.636, 0.459, 2.099], [10.574, 9.822, 7.613], [10.737, 9.366, 4.897], [4.374, 10.236, 4.238], [4.726, 7.768, 4.327], [4.305, 2.191, 5.723], [3.55, 10.64, 7.672], [9.435, 7.708, 6.428], [5.145, 10.271, 9.815], [0.447, 8.629, 0.99], [5.126, 2.926, 3.479], [6.872, 8.342, 5.944], [2.0, 8.234, 2.97], [9.995, 4.123, 5.763], [5.856, 10.805, 6.188], [6.949, 9.813, 3.587], [7.561, 1.765, 3.254], [9.392, 1.819, 7.058]], "Si": [[1.611, 6.049, 9.292], [3.955, 9.615, 8.838], [8.083, 6.025, 3.067], [9.477, 9.733, 8.812]], "Zr": [[8.539, 3.15, 4.679], [7.79, 6.394, 6.535], [0.527, 1.957, 2.692], [2.563, 8.124, 0.807], [2.855, 1.735, 6.959], [8.489, 8.825, 4.796], [6.59, 3.061, 1.769], [5.787, 6.165, 0.834], [6.842, 8.608, 9.659], [5.313, 3.084, 9.224], [5.627, 1.053, 4.32], [5.166, 8.992, 2.793], [4.85, 9.027, 5.956], [2.819, 6.986, 4.341], [4.272, 0.553, 0.557], [9.325, 7.936, 0.812], [8.33, 5.363, 9.779], [7.42, 0.834, 7.089], [0.605, 7.973, 6.622], [0.466, 9.558, 2.893], [10.356, 3.591, 7.827], [7.967, 0.045, 2.032], [1.858, 2.793, 10.279], [0.354, 5.056, 1.481]]}}, "run_times": ["melt and quench on the learned potential PET-MAD-S 1.6 (with VASP's single points, to correct its pressure), 6 runs (99 to 102 atoms): 5,384 to 5,992 s each on 4 vCPUs (AMD EPYC).", "r²SCAN+rVV10 relaxation in VASP, 6 runs (99 to 102 atoms): 344 to 964 s each on 16 vCPUs (AMD EPYC, Intel Xeon).", "r²SCAN response to a field in VASP, 4 runs (99 to 102 atoms): 874 to 1,886 s each on 16 vCPUs (AMD EPYC, Intel Xeon).", "r²SCAN+rVV10 force constants in VASP, 4 runs (99 to 102 atoms): 529 to 761 s each on 16 vCPUs (AMD EPYC, Intel Xeon).", "r²SCAN+rVV10 elastic constants in VASP, 6 runs (99 to 102 atoms): 778 to 1,327 s each on 16 vCPUs (AMD EPYC).", "HSE06 levels in VASP, 4 runs (99 to 102 atoms): 212 to 363 s each on 16 vCPUs (AMD EPYC).", "r²SCAN optical spectrum in VASP, 4 runs (99 to 102 atoms): 678 to 920 s each on 16 vCPUs (AMD EPYC, Intel Xeon)."]}